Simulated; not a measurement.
{"formula": "BaRh2Cu3", "space_group": "Cmcm", "property": "orbital make-up of the electronic states", "method": {"name": "r²SCAN, with Löwdin's projections of the states", "program": "our DFT code", "known_error": "In our tests on 61 crystals, our DFT code and VASP agreed within 0.05 eV on a centre and 1 point on a share nine times in ten, but another choice of orbitals often changes a share by 10 to 60% of itself, and typically moves a centre by 0.1 eV, or by 0.3 for an early metal's d and 0.7 for a metal's p."}, "notes": ["Our DFT code projects the states on free atoms' orbitals, made orthogonal by Löwdin's method, and our own script averages over energy, so counts and shares are approximate.", "A shell's centre is the mean energy of the middle 80% of its filled states, over all its element's atoms, and its marks are the means around their 10% and 90% points. Its count includes its share of the bonds, so a formally empty shell has one too.", "Energies are from the Fermi level, and states are counted down to −12 eV, or −17 for Ba 5p. A shell may have gaps between its marks, so its centre is a mean and needn't be a level. Weight in a distant band can pull a mark far out, and the centre too.", "Densities of states are of both spins, and are converged to about 5%, except beside narrow peaks and in dips. Those at the Fermi level are averaged over about 0.1 eV, so beside a steep edge they take in its tail.", "The rest of the states lies in shells that aren't named, such as most elements' outer s, or in no orbital, as between the atoms. Most metals' empty p shells aren't projected on, so their neighbours' counts and shares take in part of that weight.", "The empty d shell of Ba is projected on for the shares, and not for the counts.", "The d shell of Ba is wide enough to take in part of the neighbours' states, so its weight at the Fermi level can be too high.", "These states are calculated without spin–orbit coupling, which would split Ba 5p."], "caution": "The crystal's structure or ground state is in some doubt; see the notes after the results.", "structure": {"cell": {"a": 10.255, "b": 8.309, "c": 5.143}, "sites": [["Ba", "4c", 0, 0.1793, 0.25], ["Rh", "8e", 0.2937, 0, 0], ["Cu", "4c", 0, 0.5739, 0.25], ["Cu", "8g", 0.2028, 0.7635, 0.25]], "relaxed_in": "r²SCAN", "starting_structure": "a calculated one from the Alexandria database"}, "values": {"filled_shells": {"Ba 5p": {"electrons_per_atom": 6.0, "centre_eV": -13.51, "lower_mark_eV": -13.8, "upper_mark_eV": -13.0}, "Rh 4d": {"electrons_per_atom": 8.5, "centre_eV": -2.39, "lower_mark_eV": -4.5, "upper_mark_eV": -0.6}, "Cu 3d": {"electrons_per_atom": 9.8, "centre_eV": -2.75, "lower_mark_eV": -3.9, "upper_mark_eV": -1.5}}, "states_at_the_fermi_level_per_eV_per_atom": 0.48, "mean_states_per_eV_per_atom_in_ranges_from_the_fermi_level": {"−1.5 to 0 eV": 1.06, "−0.3 to 0 eV": 0.56, "0 to 0.3 eV": 0.51, "0 to 1.5 eV": 0.51}, "shares_at_the_fermi_level_percent": {"Rh 4d": 57, "Cu 3d": 16, "Ba 5d": 10, "the rest": 17}, "states_at_the_fermi_level_per_eV_per_atom_of_its_element": {"Ba 5d": 0.29, "Rh 4d": 0.83, "Cu 3d": 0.16}}, "ground_state": {"method": "r²SCAN", "program": "our DFT code", "energy_above_hull_meV_per_atom": 38, "magnetic_order": "antiferromagnetic"}, "notes_on_the_results": {"notes": ["Within 1.5 eV of the Fermi level the density of states, per eV and atom and averaged over about 0.1 eV, is highest (1.43) at the lower end of that range. Within 1.5 eV of the Fermi level it is lowest (0.23) at +0.90 eV.", "The remaining notes are on the crystal's structure and ground state.", "DFT often gives a metal weak moments that the real one lacks, so this one's may not be real.", "The ground state leaves out spin–orbit coupling, which is strong on Rh, and can change or remove the moments, and with them the order and any gap."]}, "run_times": {"this_property": ["Our DFT code, r²SCAN single point with density of states, 2 runs (12 atoms, 252 k-points, 1,300-point k-mesh for the density of states, spin-polarised): 2.3 to 4.2 min each on 16 vCPUs.", "Of these, the runs added for the analysis of the shells (methods run: r²SCAN) used 67 vCPU-minutes.", "Of these, the runs added for the analysis of the Fermi level (methods run: r²SCAN) used 37 vCPU-minutes.", "A calculation may also rest on runs that weren't added for it."]}}